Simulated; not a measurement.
{"material": "amorphous Ge₄₄As₂₁Se₃₅", "nominal_atomic_percent": {"As": 21.0, "Ge": 44.0, "Se": 35.0}, "how_its_cells_were_made": "A learned potential (a NEP) cooled 6 melts of about 100 atoms (starting temperature 1200 K) at 0.7 K/ps, under 0.3 GPa, and another, PET-MAD, annealed them. VASP, in r²SCAN+rVV10 without spin, then relaxed each glass's atoms and volume at 0 K. The melts were cooled under a load, which was chosen to bring six trial glasses near their measured densities. So fast a quench leaves more disorder than a real glass has, and the composition may really crystallise or unmix.", "cells": 6, "density": {"method": "The volume that VASP's r²SCAN+rVV10 gave after the learned potential's quench.", "known_error": "It was about 4% under the measured density in 32 chalcogenide glasses and films.", "g_per_cm3": 4.81}, "thermal_conductivity": {"method": "Calculated by the harmonic theory of Allen and Feldman, in r²SCAN+rVV10 without spin, by our plane-wave PAW DFT code. That relaxed each cell's atoms again at its volume, to 0.003 eV/Å, and found its force constants by perturbation theory, at 300 eV and Γ. They were interpolated to 4×4×4 wavevectors, with the long-ranged forces of the Born charges. Those forces are left out in cells 2, 5 and 6, and the levels there are smeared by 0.05 eV. A mode's diffusivity sums its couplings to the others by the heat flux, and we gave that sum's delta function a Gaussian's standard deviation of 0.44 to 0.49 meV, which is four spacings of the lower half of the modes. The modes have Bose–Einstein statistics, and the structure is frozen at every temperature. Anharmonicity, the long free paths of sound waves, any electrons' heat and a film's interfaces are left out.", "known_error": "It usually reads low, and it failed its check on changes. For about 35 chalcogenide glasses and films at room temperature, it gave a median of about 0.75 of the measured value, and 0.6 to 1.15 for eight in ten. Most bulk selenides read about 0.7, as did Ge₂Sb₂Te₅, the best-measured film, while one laboratory's films and two Te-rich glasses mostly read high. It followed the changes among bulk Ge–Ga–Se glasses, but among like tellurides it did worse than assuming none. Other temperatures are unchecked, and many such glasses soften or crystallise below 600 K.", "numerical_tests": "In tests on about ten chalcogenide cells, another k-point moved the value at 300 K by up to 4%, and the recommended 500 eV by about 1% at most. Leaving out the Born charges' forces lowered it by 2 to 6%. VASP's force constants, with our own sum, gave 7% more in one cell. Twice the atoms moved GeSe₂'s by −1 ± 3%.", "at_300_k_w_per_m_k": 0.211, "its_standard_error_over_the_cells": 0.005, "by_cell_at_300_k_w_per_m_k": {"1": 0.211, "2": 0.234, "3": 0.2, "4": 0.207, "5": 0.2, "6": 0.213}, "thermal_diffusivity_at_300_k_mm2_per_s": 0.14, "by_temperature_w_per_m_k": {"100 K": 0.185, "150 K": 0.199, "200 K": 0.206, "250 K": 0.209, "300 K": 0.211, "400 K": 0.213, "500 K": 0.213, "600 K": 0.214}, "notes_on_the_results": {"cautions": ["Cell 5: Its response to a field was very uneven, or off by over 10% by the program's estimate, so it was run again without the field."]}}, "minimum_thermal_conductivity": {"method": "Cahill and Pohl's formula, for comparison, with the speeds of sound from Voigt's averages of VASP's r²SCAN+rVV10 elastic constants. For those a learned potential proposed how the ions follow a strain.", "known_error": "It reads high. For about 35 chalcogenides, the value at 300 K was a median 1.3 times the measured one, and 1.1 to 2.1 for eight in ten. Such cells' Young's moduli average about 14% under the measured ones, so the speeds are probably a little low.", "longitudinal_and_transverse_speeds_km_per_s": [3.05, 1.69], "at_300_k_w_per_m_k": 0.4, "at_high_temperature_w_per_m_k": 0.41}, "thermodynamics": {"method": "Our harmonic sums over the same r²SCAN+rVV10 modes of our DFT code, at constant volume.", "known_error": "They weren't checked against measurements. They leave out anharmonicity, expansion, the glass transition and the configurational entropy.", "heat_capacity_j_per_g_k": {"100 K": 0.223, "150 K": 0.271, "200 K": 0.294, "250 K": 0.306, "300 K": 0.313, "400 K": 0.321, "500 K": 0.324, "600 K": 0.326}, "vibrational_entropy_at_300_k_j_per_k_and_mole_of_atoms": 38.3, "zero_point_energy_mev_per_atom": 28.2}, "vibrations": {"method": "Our sums over the same harmonic r²SCAN+rVV10 modes and Allen–Feldman diffusivities of our DFT code, with the cells pooled. A participation ratio is 1 where all atoms share a mode's energy equally.", "known_error": "They weren't checked against measurements. In four cells of various glasses, VASP's wavenumbers agreed within about 5 cm⁻¹ (root mean square). So small a cell describes the lowest band poorly, and overstates a localised mode's participation ratio.", "columns": ["per cent of the modes", "their mean diffusivity in mm²/s", "per cent of the conductivity at 300 K", "their mean participation ratio at Γ", "per cent of the infrared intensity at Γ, by the Born charges of cells 1, 3 and 4"], "by_wavenumber_per_cm": {"0 to 20": [0.8, 0.979, 5.9, 0.2, 0.0], "20 to 40": [5.3, 0.403, 16.0, 0.42, 0.9], "40 to 60": [8.9, 0.291, 19.5, 0.47, 2.0], "60 to 80": [10.7, 0.232, 18.7, 0.48, 3.3], "80 to 100": [11.0, 0.182, 14.8, 0.51, 5.5], "100 to 120": [8.4, 0.133, 8.2, 0.45, 5.2], "120 to 140": [5.1, 0.088, 3.3, 0.33, 4.9], "140 to 160": [4.1, 0.061, 1.8, 0.23, 6.5], "160 to 180": [5.5, 0.061, 2.4, 0.25, 10.0], "180 to 200": [5.4, 0.047, 1.8, 0.23, 8.9], "200 to 220": [6.1, 0.04, 1.7, 0.2, 10.4], "220 to 240": [8.0, 0.037, 2.0, 0.22, 11.9], "240 to 260": [8.9, 0.035, 2.1, 0.22, 14.4], "260 to 280": [7.5, 0.028, 1.4, 0.17, 9.6], "280 to 300": [3.6, 0.012, 0.3, 0.08, 5.4], "300 to 320": [0.6, 0.004, 0.0, 0.04, 1.1]}}, "dielectric_response": {"method": "Perturbation theory in r²SCAN+rVV10 by our DFT code, on one shifted k-point, with the ions' part from the harmonic modes at Γ. One soft mode can dominate that part in a cell, so these are medians over cells 1, 3 and 4.", "known_error": "These weren't checked against measurements, and defect levels in a quenched cell's gap can inflate them. In 99 chalcogenide cells the electronic constant was a median 6% above that of a method in VASP, and the static one 9%. In cells 1, 3 and 4, the program warned that the k-points may be too few for this response.", "electronic_dielectric_constant": 14.7, "static_dielectric_constant": 22.1, "mean_born_charges_e": {"As": -0.44, "Ge": 1.72, "Se": -1.95}}, "run_times": ["r²SCAN+rVV10 relaxation, perturbation theory with a field and Allen–Feldman sums in our DFT code, 4 runs (97 to 103 atoms): 801 to 998 s each on 16 vCPUs (AMD EPYC).", "r²SCAN+rVV10 relaxation, perturbation theory and Allen–Feldman sums in our DFT code, 3 runs (97 to 103 atoms): 772 to 1,001 s each on 16 vCPUs (AMD EPYC)."]}